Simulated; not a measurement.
{"formula": "BaSb2F12", "space_group": "P-1", "property": "point defect", "of": {"defect": "La on Ba's site"}, "method": {"name": "HSE06 supercell at one k-point, with the atoms held where r²SCAN+rVV10 left them after a search in PBEsol, and corrected for its size", "program": "VASP 6.6.1, with our DFT code for the band gap and the permittivities, and pydefect 0.10.1 for the correction", "known_error": "Twenty donors' levels were 0.13 eV from measured ones on average, but the eight deeper than 0.1 eV were 0.3 off and the worst 1.2."}, "notes": ["Charges from +1 to −1 were calculated, in a supercell of 60 atoms whose images lie 9.8 Å apart. There, at one mean-value k-point, away from Γ, VASP relaxed twelve defect structures with PBEsol, and then, with r²SCAN+rVV10, the best at each charge that the defect held. A relaxation stops, often at its first step in the second functional, once it is predicted to gain under 4 meV more in the first or 8 meV in the second, and that gain is counted. One that runs out of steps may have up to 50 meV left. The size correction (after Kumagai and Oba) uses a static permittivity of 5.1 to 6.2 by axis.", "Where La has a partly filled d or f shell, its levels are less sure, since its structures and spins come from semilocal functionals, and a hybrid too can misplace such a shell.", "This La has its usual valence at a charge of +1, so at −1 the last electrons may be trapped on the host's atoms beside it. Only the nearest neighbours are listed, so longer bonds may be left out.", "The remaining notes are on the crystal's structure and ground state.", "The gap of a halide in r²SCAN+rVV10 is typically 25 to 35% too narrow, by our tests."], "caution": "Some of these results are doubtful; see the notes after them.", "structure": {"cell": {"a": 4.916, "b": 4.924, "c": 8.864, "alpha": 101.96, "beta": 91.98, "gamma": 96.94}, "sites": [["Ba", "1a", 0, 0, 0], ["Sb", "2i", 0.4023, 0.3105, 0.7181], ["F", "2i", 0.1253, 0.4637, 0.8501], ["F", "2i", 0.1724, 0.9657, 0.7027], ["F", "2i", 0.2405, 0.4017, 0.547], ["F", "2i", 0.3116, 0.8524, 0.3812], ["F", "2i", 0.3781, 0.336, 0.2176], ["F", "2i", 0.4593, 0.7797, 0.092]], "relaxed_in": "r²SCAN+rVV10", "starting_structure": "a calculated one from the Materials Project"}, "values": {"host_band_gap_eV": 7.38, "stable_charges": [1, -1], "transition_levels": [{"charges": "+1/-1", "above_valence_band_eV": 5.63, "below_conduction_band_eV": 1.76}]}, "ground_state": {"method": "r²SCAN+rVV10", "program": "our DFT code", "energy_above_hull_meV_per_atom": 0, "magnetic_order": "none"}, "notes_on_the_results": {"notes": ["VASP then ran HSE06 on three of the defect's structures and on the perfect cell, with the atoms held. Those are the states that were stable in r²SCAN or might become so, with any other spin that lay lowest in PBEsol but that neither of the two could hold, and the hybrid hasn't tested any other charge. The valence-band top is the perfect cell's highest level, moved by r²SCAN's step from its k-point to the true top, and the gap of 7.4 eV is HSE06's by our DFT code. These values leave out spin–orbit coupling, which hardly changes the ground state's gap.", "As the Fermi level rises through the gap, the defect's charge goes from +1 to −1. (+1/−1) lies 5.63 eV above the valence-band top and 1.76 eV below the conduction-band bottom. It takes more than one electron at once (negative U), and there the charge 0 lies 0.40 eV higher.", "Counting from the valence-band top, the study from r²SCAN+rVV10's energies, in the same gap, has (+1/0) at 4.74 eV; (0/−1) unsettled at 6.44 eV. That study's energy at a charge of 0 isn't plain r²SCAN's, whose self-interaction tends to spread a carrier. The trapped electron's energy is taken from its orbital, as calculated in the same structure without that carrier. Not all of that study's levels are settled.", "At a charge of +1, it has 12 F at 2.55 to 2.80 Å, where Ba had 12 F at 2.76 to 2.95 Å. At a charge of −1, it has 10 F at 2.15 to 3.09 Å, where Ba had 12 F at 2.76 to 2.95 Å (of which 2 F are now 3.16 to 3.34 Å away), and lies 0.4 Å off the site, and one F atom has moved 1.1 Å away from the defect's site.", "With self-interaction taken out, the study in r²SCAN traps an electron 2.65 eV from the conduction-band bottom, at a charge of 0. Methods can differ by half an eV or more on such a carrier, even on one structure.", "HSE06 often makes so wide a gap too narrow, by a few tenths of an eV or, in the widest, by over 2 eV, so levels may lie further from one edge or both than is given, and one just inside the true gap may be missed.", "The remaining notes are on the crystal's structure and ground state.", "The crystal's relaxation began in space group P1 with 15 atoms in the primitive cell, and ended within 0.03 Å of the higher symmetry of space group P-1."]}, "run_times": {"this_property": ["Our DFT code, r²SCAN single point (15 atoms, 48 k-points): 14 s on 4 vCPUs (AMD EPYC).", "Our DFT code, r²SCAN single point (15 atoms, 192 k-points): 14 s on 16 vCPUs (AMD EPYC).", "Our DFT code, r²SCAN single point with band energies, 2 runs (15 atoms): 9 s (96 k-points, bands at 4 k-points) and 17 s (48 k-points, bands at 184 k-points) on 16 vCPUs (AMD EPYC).", "Our DFT code, r²SCAN single point with band energies (15 atoms, 48 k-points, bands at 37 k-points): 22 s on 4 vCPUs (AMD EPYC).", "Our DFT code, HSE06 single point with band energies (15 atoms, 24 k-points, bands at 3 k-points): 69 s on 16 vCPUs (AMD EPYC).", "Our DFT code, r²SCAN DFPT Γ-point phonons, permittivity and Born charges with their ground state (15 atoms, 48 k-points, further k-points of its own for the field's response): 32 s on 16 vCPUs (AMD EPYC).", "pydefect, finite-size charge corrections, 18 runs: 2 to 3 s each on 4 vCPUs (AMD EPYC), summing to 46 s.", "Its runs, timed or not, include those on the perfect crystal, and the semilocal search for the defect's structures."]}}